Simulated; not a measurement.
{"material": "amorphous WO₃", "defect": "holes trapped by the film itself, singly and as a closed-shell pair", "method": "These results are calculated by density functional theory, in the hybrid HSE06 unless a key names another functional. The film is modelled by 6 periodic cells, with no surface, which were chosen from 7 for a low energy and a wide gap. First the learned potential PET-MAD-S 1.6 quenched them from the melt at about 70 K/ps, with springs to keep hot anions from pairing. r²SCAN then aged each by keeping whichever of over 100 local disturbances lowered it, and r²SCAN+rVV10 relaxed it to zero stress. Plain r²SCAN then relaxed its atoms once more. Each site is one cell, with the deepest trap that was found in it at each charge. A pair can lie elsewhere than a single carrier, or switch several bonds, so U needn't be one trap's. Our plane-wave PAW DFT code relaxed each charge at fixed volume and spin, first in r²SCAN (500 eV) from distorted starts and from the neighbouring charges' structures, and then in HSE06 (450 eV) from the best of those, at Γ. Spin–orbit coupling and zero-point motion are left out. Charged cells have Kumagai and Oba's correction, and vertical levels that of Gake et al., both in our own code, with the film's dielectric constants from perturbation theory in r²SCAN, at Γ in one to three of its cells.", "known_error": "In our tests, mostly on vacancies, H and main-group guests in oxides and nitrides, a site's thermodynamic level in HSE06 moved by 0.05 eV in VASP at the same structures (root mean square), by 0.2 in a cell four times as large, and by 0.2 with 60% more starts, which moved a mean of six sites by 0.1. Most hardly moved, and a few by 1 eV or more. Those starts moved HSE06's vertical levels by 0.4 eV, and formation energies in both HSE06 and r²SCAN by 0.2, apart from two sites in Si₃N₄. Where we compared them, HSE06's gaps of such cells lay from about 1.5 eV under measured ones (SiO₂ and AlN) to about 1 over (Nb₂O₅), so whether a level near an edge is in a real film's gap isn't settled.", "check_against_measurements": "In HSE06, eleven vertical levels in amorphous oxides were 0.9 eV from measured absorption, photoemission and detrapping energies (root mean square), which misses our bar of 0.6, though an absorption also has the attraction that these leave out. The error in a change was 1.2 eV, against 2.1 for predicting none. HSE06's thermodynamic levels in two silicate glasses failed against redox potentials in melts: under 80% of pairs were in order, and changes were worse than predicting none. A melt compensates each charge and these cells don't, and the errors follow the defect's charge, by about 1 eV for each unit.", "definitions": "A level is the Fermi level at which two relaxed charges are equal in energy, whatever barrier lies between them. A vertical level keeps the atoms of its first charge, and has no attraction between electron and hole. Each method's edges are its own highest filled and lowest empty levels of the same cell with nothing added. They can be tail states, and they and the film's own traps can lie on the miscoordinated atoms that a fast quench leaves. U is the level at which a charge gains an electron less that at which it loses one. A carrier counts as spread if under about half of it lies in a sphere of 15 atoms' volume. So small a cell can't hold a shallow, hydrogen-like state. A state with no unpaired electron is spin-restricted. Each method has its own state of each charge, which is the lowest that it found, except that one with a spread carrier has to be 0.7 eV lower to count. Charges that weren't tried can be lower, as the film itself can trap further carriers. A bond is any contact within 0.45 Å of the covalent radii's sum that no third atom bridges at over 80°. An atom's spin or share is that in its Voronoi cell.", "charges_tried": ["+2", "+1", "0"], "site": "5 of 6", "the_host_cells_atoms_by_number_of_bonds_in_r2scan": {"O": {"1": 19, "2": 59, "3": 2, "4": 1}, "W": {"4": 2, "5": 11, "6": 14}}, "structure_before_relaxing_made_from_the_r2scan_host": {"lattice_angstrom": [[13.374, -1.443, -0.63], [-1.447, 11.248, -0.849], [-0.595, -0.816, 14.211]], "positions_angstrom": {"O1": [7.93, -0.95, 10.58], "O2": [1.66, 8.28, 4.82], "O3": [2.89, 4.2, 7.18], "O4": [11.06, 7.32, 10.98], "O5": [3.67, 4.47, -1.03], "O6": [5.8, 1.0, 13.65], "O7": [8.21, 0.71, 8.37], "O8": [-0.3, 8.32, -0.33], "O9": [2.09, 5.77, 5.51], "O10": [-0.54, 13.14, 4.36], "O11": [12.19, 4.43, -0.32], "O12": [3.42, 1.21, 6.12], "O13": [3.46, 5.69, 9.43], "O14": [5.84, 3.75, 13.63], "O15": [7.84, 7.04, 8.69], "O16": [6.9, 5.35, 4.56], "O17": [5.08, 8.54, 5.08], "O18": [1.64, 6.69, -0.65], "O19": [-0.4, 6.8, 5.9], "O20": [3.27, 6.13, 12.15], "O21": [5.88, 5.68, 10.24], "O22": [7.92, 1.1, 1.67], "O23": [0.51, 3.39, 12.7], "O24": [0.62, 9.84, 10.34], "O25": [-3.66, 6.85, 10.05], "O26": [6.2, 7.37, 2.68], "O27": [7.21, 4.53, 8.21], "O28": [2.78, 0.08, 9.19], "O29": [3.03, 1.44, 2.77], "O30": [1.18, 8.39, 12.4], "O31": [1.45, 4.8, 10.67], "O32": [3.33, 8.43, 0.15], "O33": [3.04, 2.9, 9.39], "O34": [4.44, 5.93, 4.45], "O35": [-1.07, 6.34, 11.54], "O36": [5.82, 9.74, 0.2], "O37": [1.35, 10.52, 0.43], "O38": [5.23, 7.59, 11.85], "O39": [3.17, 3.33, 4.43], "O40": [10.3, -0.29, 13.79], "O41": [6.89, 9.04, 7.17], "O42": [3.28, 7.71, 6.97], "O43": [6.28, 10.46, 12.46], "O44": [9.88, 5.69, 12.91], "O45": [1.31, 8.28, 1.88], "O46": [0.8, 8.83, 7.28], "O47": [7.24, 1.49, 10.84], "O48": [0.71, 10.76, 3.5], "O49": [3.08, -0.27, 13.44], "O50": [-1.12, 8.32, 9.1], "O51": [8.71, 9.03, 11.07], "O52": [9.65, 8.48, 6.99], "O53": [9.69, 0.83, 11.44], "O54": [10.35, 3.34, 11.51], "O55": [5.14, 7.86, 8.94], "O56": [5.92, 6.74, 6.68], "O57": [3.69, 9.47, 12.51], "O58": [5.3, 1.23, 9.15], "O59": [9.88, 8.29, 13.41], "O60": [4.44, -0.23, 11.14], "O61": [8.25, 2.56, 13.21], "O62": [5.25, 0.45, 1.33], "O63": [0.55, 3.44, 8.47], "O64": [4.39, 2.77, 0.71], "O65": [1.24, 6.07, 7.99], "O66": [1.91, 1.93, 0.27], "O67": [0.2, -0.36, 9.06], "O68": [4.63, 2.32, 11.52], "O69": [2.16, 1.4, 11.48], "O70": [-0.5, 0.79, 12.27], "O71": [8.54, 5.88, 6.47], "O72": [5.73, 7.0, 0.08], "O73": [8.07, 6.54, 11.33], "O74": [2.95, 8.22, 10.38], "O75": [3.34, 9.81, 3.1], "O76": [7.71, 7.84, 4.97], "O77": [8.01, 3.16, 5.9], "O78": [7.95, 3.98, 10.74], "O79": [5.28, 4.11, 6.17], "O80": [11.86, 4.17, 8.28], "O81": [4.6, 10.06, 7.61], "W82": [3.67, 4.66, 5.5], "W83": [8.65, 2.47, 11.57], "W84": [4.74, 2.51, 13.33], "W85": [8.14, 7.74, 6.88], "W86": [-2.12, 6.05, 13.2], "W87": [4.94, 8.34, 6.91], "W88": [11.49, 5.44, 9.33], "W89": [2.47, 1.43, 4.72], "W90": [1.18, 7.13, 6.41], "W91": [7.0, 0.33, 0.49], "W92": [0.9, 1.63, 12.73], "W93": [4.37, 6.98, 10.23], "W94": [9.6, 7.51, 11.92], "W95": [9.35, -0.67, 12.45], "W96": [2.31, 9.73, 11.35], "W97": [3.53, 1.15, 1.07], "W98": [1.75, 9.27, 3.33], "W99": [6.15, 7.06, 4.34], "W100": [7.21, 4.58, 6.31], "W101": [3.75, 1.37, 10.01], "W102": [1.88, 4.44, 8.73], "W103": [7.6, 5.56, 9.77], "W104": [1.95, 4.88, 12.42], "W105": [5.0, 8.32, -0.67], "W106": [-0.01, 9.82, 8.62], "W107": [1.42, 8.78, -0.11], "W108": [7.07, 0.12, 9.47]}}, "gap_in_hse06_ev": 3.59, "gap_in_r2scan_ev": 2.62, "levels": [{"charges": "+2/+1", "above_valence_edge_in_hse06_ev": 2.58, "below_conduction_edge_in_hse06_ev": 1.01, "above_valence_edge_in_r2scan_ev": 1.57}, {"charges": "+1/0", "above_valence_edge_in_hse06_ev": 1.08, "below_conduction_edge_in_hse06_ev": 2.51, "above_valence_edge_in_r2scan_ev": 0.37}, {"charges": "+2/0", "above_valence_edge_in_hse06_ev": 1.83, "below_conduction_edge_in_hse06_ev": 1.76, "above_valence_edge_in_r2scan_ev": 0.97}], "vertical_levels": [{"from_charge": "+1", "to_charge": "0", "above_valence_edge_in_hse06_ev": 3.17, "below_conduction_edge_in_hse06_ev": 0.42}], "u_by_charge_in_hse06_ev": {"+1": -1.5}, "gained_by_the_glass_itself_in_hse06_ev": 0.13, "states_in_hse06": [{"charge": "+2", "unpaired_electrons": 0, "carriers": "bound", "lowest_of_the_charges_tried_at_fermi_levels": "below 1.83 eV", "correction_included_in_hse06_ev": 0.27, "new_bonds_between_anions": ["O1–O41 at 1.40 Å"], "trapped_pairs": [{"what": "two holes, in a new bond", "mainly_on": [{"atom": "O1", "bonds": "O at 1.40, W at 1.97 Å"}, {"atom": "O41", "bonds": "O at 1.40, W at 2.04, W at 2.17 Å"}]}], "other_minima": [{"uncorrected_energy_over_this_in_hse06_ev": 0.86, "unpaired_electrons": 0}], "unpaired_electrons_tried_in_either_method": [0], "starts": {"HSE06": 2, "r²SCAN": 12}, "largest_force_ev_per_angstrom": 0.034, "relaxed_positions_of_atoms_that_moved_over_0.15_angstrom": {"O1": [8.42, -0.68, 8.55], "O2": [1.56, 8.14, 4.77], "O3": [3.25, 4.33, 7.29], "O4": [10.59, 8.23, 13.21], "O6": [5.72, 1.0, 13.89], "O7": [7.04, 1.25, 6.88], "O10": [-0.42, 13.13, 4.57], "O12": [3.53, 1.1, 6.14], "O13": [3.77, 5.7, 9.58], "O14": [5.67, 3.73, 13.87], "O15": [8.16, 7.35, 8.42], "O16": [6.98, 5.63, 4.39], "O17": [4.92, 8.6, 5.02], "O19": [-0.37, 6.59, 6.02], "O20": [3.26, 6.11, 12.33], "O21": [6.31, 6.13, 10.03], "O22": [7.6, 1.07, 2.09], "O25": [-3.42, 6.87, 9.56], "O26": [6.0, 7.57, 2.58], "O27": [7.5, 4.84, 7.92], "O29": [2.85, 1.44, 2.79], "O35": [-1.36, 6.34, 11.56], "O36": [5.71, 9.74, 0.32], "O39": [3.31, 3.28, 4.55], "O40": [10.52, 0.18, 14.11], "O41": [6.82, 9.32, 7.07], "O43": [6.35, 10.72, 12.91], "O44": [9.78, 5.65, 13.17], "O47": [7.93, 1.55, 9.58], "O50": [-0.78, 8.04, 9.11], "O51": [8.48, 9.14, 11.71], "O52": [9.66, 8.86, 6.51], "O53": [9.39, 0.71, 11.58], "O54": [10.19, 3.26, 11.72], "O55": [5.16, 8.14, 8.87], "O56": [6.09, 7.03, 6.61], "O59": [8.0, 7.65, 13.98], "O61": [7.51, 2.48, 12.34], "O62": [5.05, 0.42, 1.42], "O63": [0.84, 3.46, 8.34], "O64": [4.21, 2.72, 0.75], "O65": [1.44, 6.08, 8.04], "O66": [1.8, 1.85, 0.19], "O67": [0.19, -0.66, 9.14], "O68": [4.63, 2.21, 11.63], "O71": [8.72, 6.23, 6.13], "O73": [8.78, 6.63, 10.97], "O76": [7.56, 8.18, 4.79], "O77": [8.3, 3.47, 5.61], "O78": [8.14, 4.09, 10.31], "O79": [5.54, 4.22, 6.03], "O80": [12.09, 3.78, 8.31], "O81": [4.51, 10.2, 7.24], "W83": [8.61, 2.52, 11.09], "W84": [4.68, 2.46, 13.46], "W85": [8.25, 7.97, 6.56], "W86": [-2.23, 6.06, 13.32], "W88": [11.68, 5.18, 9.15], "W91": [6.87, 0.33, 0.79], "W93": [4.52, 7.14, 10.2], "W94": [9.12, 7.53, 12.72], "W95": [9.44, -0.43, 12.98], "W97": [3.35, 1.12, 1.11], "W99": [6.05, 7.24, 4.21], "W100": [7.4, 4.79, 6.07], "W102": [2.07, 4.5, 8.77], "W103": [7.98, 5.89, 9.51], "W106": [0.14, 9.72, 8.61], "W108": [6.9, 0.56, 8.4]}}, {"charge": "+1", "unpaired_electrons": 1, "carriers": "bound", "correction_included_in_hse06_ev": 0.04, "atoms_with_most_spin": [{"atom": "O1", "spin": 0.85, "bonds": "W at 1.89 Å"}, {"atom": "O47", "spin": 0.14, "bonds": "W at 1.89, W at 1.91 Å"}], "other_minima": [{"uncorrected_energy_over_this_in_hse06_ev": 0.11, "unpaired_electrons": 1}, {"uncorrected_energy_over_this_in_hse06_ev": 0.23, "unpaired_electrons": 1}, {"uncorrected_energy_over_this_in_hse06_ev": 0.36, "unpaired_electrons": 1}], "unpaired_electrons_tried_in_either_method": [1], "starts": {"HSE06": 8, "r²SCAN": 9}, "largest_force_ev_per_angstrom": 0.027, "relaxed_positions_of_atoms_that_moved_over_0.15_angstrom": {"O1": [7.85, -0.77, 10.07], "O3": [3.13, 4.29, 7.29], "O4": [10.64, 8.18, 13.08], "O6": [5.74, 1.03, 13.84], "O7": [7.8, 1.0, 7.71], "O12": [3.31, 1.09, 6.15], "O13": [3.69, 5.69, 9.56], "O14": [5.68, 3.77, 13.73], "O15": [8.09, 7.11, 8.49], "O17": [5.1, 8.46, 4.94], "O19": [-0.32, 6.66, 6.0], "O20": [3.29, 6.12, 12.3], "O21": [6.21, 6.0, 10.18], "O22": [7.64, 1.13, 2.03], "O25": [-3.52, 6.67, 9.68], "O26": [6.17, 7.22, 2.56], "O27": [7.32, 4.62, 8.11], "O29": [2.85, 1.43, 2.76], "O35": [-1.29, 6.46, 11.57], "O40": [10.51, -0.02, 14.27], "O41": [6.93, 9.03, 7.0], "O43": [6.36, 10.71, 12.86], "O44": [9.82, 5.61, 13.19], "O47": [7.47, 1.47, 10.41], "O50": [-0.99, 8.11, 9.09], "O51": [8.49, 9.1, 11.69], "O52": [9.69, 8.59, 6.61], "O53": [9.6, 0.78, 11.73], "O55": [5.18, 7.98, 8.85], "O58": [5.16, 1.29, 9.09], "O59": [8.07, 7.66, 14.0], "O61": [7.97, 2.65, 12.98], "O62": [5.09, 0.45, 1.41], "O63": [0.74, 3.52, 8.35], "O64": [4.23, 2.75, 0.73], "O65": [1.43, 6.15, 8.06], "O67": [0.15, -0.55, 9.17], "O70": [-0.61, 0.88, 12.22], "O71": [8.62, 5.93, 6.29], "O73": [8.71, 6.56, 11.03], "O76": [7.69, 7.82, 4.78], "O77": [8.18, 3.21, 5.84], "O78": [8.05, 4.01, 10.58], "O79": [5.41, 4.05, 6.09], "O80": [12.12, 3.81, 8.36], "O81": [4.66, 10.12, 7.33], "W85": [8.22, 7.8, 6.64], "W86": [-2.17, 6.07, 13.34], "W87": [5.01, 8.31, 6.76], "W88": [11.61, 5.18, 9.19], "W91": [6.89, 0.38, 0.74], "W93": [4.52, 7.1, 10.19], "W94": [9.14, 7.49, 12.69], "W95": [9.48, -0.48, 13.03], "W97": [3.38, 1.15, 1.08], "W99": [6.16, 6.96, 4.2], "W102": [2.01, 4.53, 8.76], "W103": [7.87, 5.7, 9.61], "W108": [6.86, 0.39, 8.95]}}, {"charge": "0", "unpaired_electrons": 0, "lowest_of_the_charges_tried_at_fermi_levels": "above 1.83 eV", "other_minima": [{"uncorrected_energy_over_this_in_hse06_ev": 0.13, "unpaired_electrons": 0}], "unpaired_electrons_tried_in_either_method": [0], "starts": {"HSE06": 2, "r²SCAN": 4}, "largest_force_ev_per_angstrom": 0.014, "relaxed_positions_of_atoms_that_moved_over_0.15_angstrom": {"O1": [7.81, -0.89, 10.44], "O3": [3.17, 4.3, 7.27], "O4": [10.66, 8.29, 13.02], "O6": [5.73, 1.02, 13.82], "O7": [8.32, 0.69, 8.25], "O12": [3.29, 1.1, 6.14], "O13": [3.75, 5.66, 9.59], "O14": [5.65, 3.75, 13.79], "O15": [8.16, 7.18, 8.39], "O16": [6.91, 5.35, 4.41], "O17": [5.08, 8.54, 4.91], "O19": [-0.31, 6.65, 6.07], "O20": [3.28, 6.09, 12.34], "O21": [6.3, 6.1, 10.14], "O22": [7.68, 1.1, 1.97], "O25": [-3.47, 6.7, 9.58], "O26": [6.05, 7.29, 2.54], "O27": [7.34, 4.71, 8.05], "O29": [2.85, 1.41, 2.75], "O35": [-1.28, 6.51, 11.55], "O40": [10.38, -0.01, 14.15], "O41": [6.95, 9.08, 6.93], "O42": [3.35, 7.77, 6.83], "O43": [6.28, 10.67, 12.75], "O44": [9.81, 5.71, 13.12], "O47": [7.28, 1.64, 10.59], "O50": [-0.93, 8.12, 9.07], "O51": [8.51, 9.15, 11.54], "O52": [9.7, 8.66, 6.49], "O53": [9.54, 0.9, 11.68], "O55": [5.18, 7.96, 8.78], "O56": [6.0, 6.8, 6.5], "O59": [8.06, 7.75, 13.86], "O61": [7.97, 2.83, 13.01], "O62": [5.1, 0.44, 1.4], "O63": [0.79, 3.5, 8.34], "O64": [4.22, 2.73, 0.74], "O65": [1.49, 6.13, 8.07], "O67": [0.18, -0.57, 9.12], "O70": [-0.6, 0.85, 12.18], "O71": [8.64, 5.98, 6.19], "O73": [8.82, 6.65, 10.91], "O76": [7.68, 7.88, 4.69], "O77": [8.17, 3.26, 5.8], "O78": [8.09, 4.13, 10.53], "O79": [5.42, 4.09, 6.06], "O80": [12.2, 3.84, 8.35], "O81": [4.68, 10.13, 7.36], "W83": [8.56, 2.61, 11.46], "W85": [8.23, 7.86, 6.55], "W87": [5.0, 8.4, 6.74], "W88": [11.65, 5.21, 9.15], "W91": [6.88, 0.34, 0.71], "W93": [4.56, 7.1, 10.16], "W94": [9.17, 7.58, 12.59], "W95": [9.38, -0.46, 12.87], "W97": [3.37, 1.12, 1.06], "W99": [6.12, 7.03, 4.19], "W100": [7.34, 4.66, 6.16], "W102": [2.07, 4.49, 8.77], "W103": [7.94, 5.77, 9.54], "W108": [7.11, 0.18, 9.29]}}]}